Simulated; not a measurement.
{"formula": "Mg16CoAl12", "space_group": "Cm", "property": "magnetic ground state among collinear orders", "method": {"name": "r²SCAN", "program": "dft", "known_error": "On metals of V to Ni other than oxides and halides in our tests, it told rightly whether a magnet has a net moment or is an antiferromagnet in 82 of 96, made strong magnets' net moments 14% too large on average, and gave moments to 13 of 22 that have no magnetic order. Its competing phases and elements may have used any of our builds. Put on one zero, their energies agreed within 0.13 meV per atom in nine of ten, but about one magnetic run in fifty ended in another state."}, "notes": ["The moments are spins alone, and a site's is that within a sphere whose radius is about 0.4 of its atom's shortest bond.", "r²SCAN puts the magnetic metals Cr, Fe and Co too low in energy beside many of their compounds, so one that has been made can seem unstable, most of all where that element is among its competing phases.", "Plain r²SCAN's moments in the antiferromagnetic metals that we tested were about right where the measured ones are large, but 1 to 2 μB too high where those are about 2 μB or less. Plain r²SCAN also gives moments, small or large, to many metals that have no magnetic order."], "caution": "Some of these results are doubtful; see the notes after them.", "values": {"magnetic_order": "antiferromagnetic", "kind_of_order_is_decided_in_this_method": false, "net_moment_μB_per_formula_unit": 0.0, "site_moments_μB": {"Co": [0.87, -0.87]}, "list_of_orders": [{"order": "the ground state's order (spins opposed in all of the Co–Co pairs at 8.94 Å)", "energy_meV_per_magnetic_atom": -0.2}, {"order": "parallel spins (0.6 μB on Co)", "energy_meV_per_magnetic_atom": 0}, {"order": "spins opposed in 2/3 of the Co–Co pairs at 8.94 Å", "energy_meV_per_magnetic_atom": 3.6}, {"order": "spins opposed in 1/3 of the Co–Co pairs at 8.94 Å", "energy_meV_per_magnetic_atom": 5.3}]}, "structure": {"cell": {"a": 10.369, "b": 14.557, "c": 8.947, "beta": 124.65}, "sites": [["Mg", "2a", 0, 0, 0], ["Mg", "2a", 0.0169, 0, 0.3645], ["Mg", "2a", 0.3205, 0, 0.0621], ["Mg", "2a", 0.4001, 0, 0.6952], ["Mg", "4b", 0.0238, 0.3089, 0.6674], ["Mg", "4b", 0.0555, 0.3744, 0.3749], ["Mg", "4b", 0.2093, 0.2014, 0.0372], ["Mg", "4b", 0.3333, 0.3266, 0.3596], ["Mg", "4b", 0.3507, 0.3415, 0.7594], ["Mg", "4b", 0.4553, 0.1537, 0.9595], ["Co", "2a", 0.6898, 0, 0.7183], ["Al", "2a", 0.6539, 0, 0.1876], ["Al", "2a", 0.8235, 0, 0.5595], ["Al", "4b", 0.0034, 0.1887, 0.1727], ["Al", "4b", 0.1033, 0.0937, 0.7194], ["Al", "4b", 0.1923, 0.1853, 0.5385], ["Al", "4b", 0.2355, 0.4096, 0.9816], ["Al", "4b", 0.2719, 0.0911, 0.3408]], "relaxed_in": "r²SCAN", "starting_structure": "a calculated one from the Open Quantum Materials Database"}, "ground_state": {"method": "r²SCAN", "program": "dft", "energy_above_hull_meV_per_atom": 56}, "notes_on_the_results": {"notes": ["By their coarse meshes of k-points, the list's energies can be several meV off.", "The magnetic order is undecided, since the lowest states are too close to rank with confidence. One of them has a net moment of 0.7 μB per formula unit, and the values are for another. Spins are opposed in all of the Co–Co pairs at 8.94 Å and in all at 9.06 Å. With its spins parallel, the net moment is 0.74 μB per formula unit, which counts the spin outside the spheres too.", "This is the lowest state found from seven collinear starts. The list's distances and energies, per Co, are from rougher runs with fewer k-points, on the structure relaxed from parallel spins. With the two compared states relaxed and with the full k-points, this state lies 1.7 meV per Co below parallel spins. The list leaves out further states, from +6.6 up."]}}